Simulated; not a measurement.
{"formula": "Tm3B5O12", "space_group": "Pmna", "property": "point defect", "of": {"defect": "C on O's site", "site": ["O", "4g", 0.25, 0.3402, 0.25]}, "method": {"name": "r²SCAN supercell at one k-point, searched from several starting structures in PBEsol, relaxed in VASP, given its energies by single points in our DFT code, corrected for its size, and set against HSE06's band edges", "program": "VASP 6.6.1 for the supercells' structures, with our DFT code for their energies, our DFT code for the band edges and the permittivity, and pydefect 0.10.1 for the correction", "known_error": "Twenty-four acceptors' levels were 0.26 eV from measured ones on average, and mostly too deep, and localised holes were up to 0.8 eV too deep; formation energies were 0.5 eV off for Schottky and Frenkel pairs, nearly all in halides, and a like calculation of neutral oxygen vacancies was 0.8 eV off. All those tests but the oxygen vacancies' had VASP's energies for the supercells, and not our DFT code's. The cells weren't relaxed again in our DFT code, which would usually change the energies only slightly. A capture's relaxation and emission peak are more sensitive to that."}, "notes": ["Aligned by the mean electrostatic potential, HSE06's valence-band top lies 0.82 eV below r²SCAN's, and its conduction-band bottom 0.38 eV above r²SCAN's, whose gap is 5.97 eV with the supercell's settings. The 4f electrons of Tm are held in the core, so any band edge, level or trapping that they would bring is left out. Unless it is said below, a deep level stays put while those edges move, so its depth changes by that edge's shift.", "The remaining notes are on the crystal's structure and ground state.", "The measured crystal that matches it was made under high pressure, and may be only metastable at normal pressure.", "Tm is calculated as trivalent, with its 4f electrons held in the core, so their moment and levels are left out. Its PAW file is pslibrary's, regenerated with an added f projector that was set by agreement with VASP.", "The gap in r²SCAN is usually too narrow, but the 4f levels that are left out, above all Pr's and Tb's, can really lie inside a wide gap, and make the real one narrower still."], "caution": "Some of these results are doubtful; see the notes after them.", "values": {"host_band_gap_eV": 7.17, "stable_charges": [4, 2, 1, 0, -1, -2], "further_charges_may_be_stable": true, "transition_levels": [{"charges": "+4/+2", "above_valence_band_eV": 1.81, "below_conduction_band_eV": 5.36}, {"charges": "+2/+1", "above_valence_band_eV": 2.16, "below_conduction_band_eV": 5.01}, {"charges": "+1/0", "above_valence_band_eV": 2.7, "below_conduction_band_eV": 4.47}, {"charges": "0/-1", "above_valence_band_eV": null, "below_conduction_band_eV": null}, {"charges": "-1/-2", "above_valence_band_eV": 4.53, "below_conduction_band_eV": 2.64, "kind": "hole localised at the defect"}], "formation_energy_with_fermi_level_at_valence_band_top_eV": {"+4": -3.23, "+3": -1.23, "+2": null, "+1": 2.56, "0": 5.25, "-1": 7.97, "-2": 12.51}, "formation_energy_with_fermi_level_in_mid_gap_eV": 4.39, "growth_for_these_energies": {"favours_the_defect": "most", "chemical_potentials_from_elements_at_0_K_eV": {"C": 0.0, "O": -4.21}, "in_equilibrium_with": ["the phases into which the crystal would decompose, in its place", "elemental C", "solid TmBO₃ (structure by analogy)", "solid B₆O from the Materials Project"]}, "unpaired_electrons": {"+4": 0, "+2": null, "+1": 1, "0": 0, "-1": 1, "-2": 0}, "capture_of_a_carrier": {"charge_before": 1, "captures": "electron", "zero_phonon_line_eV": 4.47, "relaxation_energy_eV": 2.23, "mean_phonon_energy_meV": 64, "huang_rhys_factor": 34.8, "classical_barrier_to_nonradiative_capture_eV": 0.56, "emission_peak_if_radiative_eV": 2.24, "emission_width_at_300_K_eV": 0.97}}, "structure": {"cell": {"a": 12.738, "b": 4.569, "c": 12.42}, "sites": [["Tm", "4e", 0.1323, 0, 0], ["Tm", "8i", 0.1354, -0.0019, 0.3065], ["B", "4f", 0.3384, 0.5, 0], ["B", "4h", 0, 0.4567, 0.6263], ["B", "4h", 0, 0.4626, 0.8506], ["B", "8i", 0.2019, 0.4678, 0.1509], ["O", "4g", 0.25, 0.3402, 0.25], ["O", "4h", 0, 0.2417, 0.9301], ["O", "4h", 0, 0.2399, 0.3602], ["O", "4h", 0, 0.3034, 0.7386], ["O", "8i", 0.095, 0.3392, 0.1452], ["O", "8i", 0.0959, 0.3346, 0.5743], ["O", "8i", 0.2042, 0.2212, 0.8483], ["O", "8i", 0.2332, 0.3085, 0.4356]], "relaxed_in": "r²SCAN", "starting_structure": "a measured one from the Crystallography Open Database"}, "ground_state": {"method": "r²SCAN", "program": "our DFT code", "energy_above_hull_meV_per_atom": 5, "magnetic_order_without_4f_moments": "none"}, "notes_on_the_results": {"notes": ["Charges from +4 to −2 were calculated, in a supercell of 160 atoms whose images lie 9.1 Å apart. There, at one mean-value k-point, away from Γ, VASP relaxed 23 defect structures with PBEsol, and then, with r²SCAN, the best at each charge that the defect held. A relaxation stops, often at its first step in the second functional, once it is predicted to gain under 4 meV more in the first or 8 meV in the second, and that gain is counted. One that runs out of steps may have up to 50 meV left. The size correction (after Kumagai and Oba) uses a static permittivity of 9.5 to 9.9 by axis. Of three sites it is on the one that is lowest at a charge of −2, by 0.03 and 2.45 eV in PBEsol. Its other charges were started only there, and on another site its levels may differ. Of the eight sites that O has, only three were calculated.", "The formation energies and levels are from single points in our DFT code with r²SCAN, at the same k-point, on the structures that VASP relaxed: the perfect cell's and the defect's at charges of +4, +3, +2, +1, 0, −1 and −2, and also as the trapped hole distorts it. The elements' energies are our DFT code's too, as the chemical potentials are. The structures, the spins, the orbitals that decide which states count and the relaxation that follows a capture are VASP's. So are r²SCAN's own gap and band edges above, and the energy by which the perfect crystal traps a carrier, which therefore compares only roughly with the energies here. Our DFT code holds the 4f electrons of Tm in the core too, with an f projector that was set by agreement with VASP.", "The level (+4/+2) takes more than one electron at once (negative U), and there the charge +3 lies 0.19 eV higher. The level (0/−1) isn't settled, since if the localised hole comes out too deep, it comes out too near the valence band. The crossing (0/−2) doesn't depend on that, and lies 3.63 eV above the valence-band top. At the level (−1/−2) the hole is localised on and around one C (one with 2 B and 4 Tm neighbours). Its energy is taken from the orbital that it empties, in the distorted cell with that orbital filled, since r²SCAN would spread it out, and moves with the valence-band top from r²SCAN to HSE06. In our tests holes that spread this far over their neighbours came out 0.2 to 0.3 eV too deep in a cell of the usual size.", "At a charge of −2, it has 2 B at 1.46 Å and 2 Tm at 2.21 Å, where O had 2 B at 1.49 Å and 2 Tm at 2.25 Å. At a charge of 0, it has 2 B at 1.55 Å and 2 Tm at 2.31 Å, where O had 2 B at 1.49 Å and 2 Tm at 2.25 Å. At a charge of +1, with one unpaired electron and 63% of the atoms' spin on one C, it has 1 O at 1.47 Å, 1 B at 1.49 Å and 1 Tm at 2.22 Å, where O had 2 B at 1.49 Å and 2 Tm at 2.25 Å, and lies 0.9 Å off the site. At a charge of +2, it has 1 O at 1.29 Å, 1 B at 1.49 Å and 1 Tm at 2.27 Å, where O had 2 B at 1.49 Å and 2 Tm at 2.25 Å, and lies 1.1 Å off the site. At a charge of +4, it has 2 O at 1.25 to 1.38 Å and 1 Tm at 2.42 Å, where O had 2 B at 1.49 Å and 2 Tm at 2.25 Å, and lies 1.1 Å off the site, and one B atom has moved 1.7 Å away from the defect's site. At a charge of −1 the defect has the localised hole. 36% of its orbital is on one C, with 37% in all on two Tm nearby. The C's 2 bonds to B, of 1.46 Å, lengthen by 0.04 Å, and its 4 bonds to Tm, of 2.21 to 3.23 Å, lengthen by between 0.04 and 0.10 Å.", "These energies put the crystal 5 meV per atom above its competing phases of other formulas, which is within the functional's error, so it is taken as level with them, which narrows the chemical potentials' range or fixes them.", "At a charge of +1 the defect can capture an electron from the conduction-band bottom, which frees 4.47 eV. The atoms then move, and give 2.23 eV to phonons, so the emission peaks at 2.24 eV. Of that relaxation, 0.32 eV is the correction for the cell's size, mostly for the ions' polarisation beyond it. The motion and its forces are only those within the cell. By the forces that set off that motion, the phonons' mean energy is 64 meV, and so the Huang–Rhys factor is 35. That makes the band 0.89 eV wide at half its height in the cold, and 0.97 eV at 300 K. The two states' parabolas cross 0.56 eV up, which is the classical barrier to capture without light. Any error in HSE06's gap passes into these energies. Stiff modes rule the phonons' mean energy, so the Huang–Rhys factor is a lower bound. The electron is taken from its band's edge, though by this method it first traps itself in this crystal, by 0.36 eV, which would lower the zero-phonon line by as much. In our tests in GaN, this method's emission peaks were 0.15 to 0.9 eV too low.", "By this method a hole also traps itself in the perfect crystal, by 1.05 eV, so no more than the rest of its depth binds it to the defect.", "These numbers aren't settled, and are only for information. Counted from the valence-band top, the runs put the level (0/−1) at 2.72 eV.", "O₂ is taken as no richer than at 1000 K and 1 bar, and all else is at 0 K. With the Fermi level near enough to the valence-band top, or less than 0.92 eV below the conduction-band bottom, its energy is below zero, so it would form until it had pushed the Fermi level back.", "The size correction reaches 2.3 eV, so the energy at a charge of +4 is less sure. The charge −1 may not be stable, since its hole moves with a band edge that may lie far beyond HSE06's. The charge 0 is stable by only 0.01 eV, which is within this method's error, so it may not be stable at all. No charge more positive than +4 was calculated, though it may reach one, so a level may be missing, and the formation energy too high. Only the nearest neighbours are listed, so longer bonds may be left out. HSE06 often makes so wide a gap too narrow, by a few tenths of an eV or, in the widest, by over 2 eV, so levels may lie further from one edge or both than is given, and one just inside the true gap may be missed. The edges' error also passes into the formation energies of charged states, and of those with a shallow or localised carrier.", "With two or more holes, this defect may have a lower structure than the search found, since the atoms around it can then bond or move in more ways than were tried. So the values that this is likeliest to change aren't given, and the others are for the structures that were found."]}, "run_times": {"this_property": ["Our DFT code, r²SCAN single point, 10 runs: from 53 s (80 atoms, 12 k-points) to 2.5 min (160 atoms, 1 k-point, spin-polarised, charged cell) on 16 vCPUs (Intel Xeon), summing to 18 min.", "Our DFT code, HSE06 single point with band energies (80 atoms, 8 k-points, bands at 2 k-points): 10 min on 32 vCPUs (Intel Xeon).", "Our DFT code, r²SCAN single point with band energies, 2 runs (80 atoms, 32 k-points): 40 s (bands at 4 k-points) and 59 s (bands at 12 k-points) on 16 vCPUs (Intel Xeon).", "Our DFT code, r²SCAN DFPT Γ-point phonons, permittivity and Born charges with their ground state (80 atoms, 12 k-points): 76 min on 16 vCPUs (Intel Xeon).", "pydefect, finite-size charge corrections, 37 runs: 2 to 6 s each on 4 vCPUs, summing to 2.0 min.", "Its runs, timed or not, include those on the perfect crystal, and any on an element, but not those behind its hull of competing phases."]}}